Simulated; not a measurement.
{"formula": "Hf3O3N2", "space_group": "Cmcm", "property": "surface energy and band edges", "of": {"face": "(1 1 0)", "termination": "2 N, with O at 0.20 Å beneath it as cut"}, "method": {"name": "r²SCAN on a slab, with HSE06 for the band edges that are marked so", "program": "dft", "known_error": "In our tests on ten faces, ionisation energies were on average 0.4 eV off in HSE06 and 0.8 in r²SCAN, and up to 1.1 and 1.7 too low (MgO), and seven faces' affinities 0.3 and 0.4 eV off on average, and up to 0.9 and 1.2; the surface energy is untested."}, "notes": ["The band edges are the crystal's own, and leave out the face's states in the gap.", "The cut breaks 6.7 Hf–N (2.11 Å) and 3.4 Hf–O (2.11 Å) bonds per nm², for the two new faces together.", "The slab is bare and stoichiometric. A learned potential (PET-OMat) chose its cut and starting positions, from which r²SCAN relaxed it, with its middle held. A reconstruction may have been missed.", "The values leave out spin–orbit coupling.", "The remaining notes are on the crystal's structure and ground state.", "The gap in r²SCAN is typically 20 to 30% too narrow, by our tests."], "caution": "The crystal's structure or ground state is in some doubt; see the notes after the results.", "structure": {"cell": {"a": 4.031, "b": 10.51, "c": 10.535}, "sites": [["Hf", "4c", 0, 0.1918, 0.25], ["Hf", "8f", 0, 0.1438, 0.5571], ["O", "4c", 0, 0.7519, 0.25], ["O", "8f", 0, 0.0436, 0.116], ["N", "8f", 0, 0.3008, 0.0789]], "relaxed_in": "r²SCAN", "starting_structure": "a calculated one from the Materials Project", "slab": {"atoms": 80, "thickness_A": 18.8, "surface_cell": {"a": 5.63, "b": 10.54, "gamma": 90.0}}}, "values": {"surface_energy_J_per_m2": 1.22, "ionisation_energy_eV": 5.84, "electron_affinity_eV": 2.1, "ionisation_energy_hse06_eV": 6.32, "electron_affinity_hse06_eV": 1.75, "gap_at_face_eV": 3.44, "filled_surface_states_above_valence_top_eV": 0.29, "tensile_surface_stress_averaged_over_directions_N_per_m": 1.5, "outer_atoms_move_out_from_slab_middle_A": {"N": -0.04}}, "ground_state": {"method": "r²SCAN", "program": "dft", "energy_above_hull_meV_per_atom": 25, "magnetic_order": "none"}, "notes_on_the_results": {"notes": ["The remaining notes are on the crystal's structure and ground state.", "The crystal lies 25 meV per atom above another structure of this formula, one from our own calculations in space group Cmc2_1."]}, "run_times": {"this_property": ["The learned potential PET-OMat, first guess at the structure, which DFT may not use (16 atoms): 11 s on 4 vCPUs (AMD EPYC).", "The learned potential PET-OMat, screening and relaxations of candidate slabs, 3 runs (at most 128 atoms): from 53 s (1 face) to 6.7 min (15 faces) on 16 vCPUs, summing to 8.6 min.", "r²SCAN relaxation in a fixed cell, 2 runs (cell with vacuum): 31 s (32 atoms, 8 k-points, 7 steps) and 49 s (48 atoms, 6 k-points, 6 steps) on 4 vCPUs.", "r²SCAN single point, 5 runs: from 12 s (16 atoms, 50 k-points) to 41 s (48 atoms, 8 k-points, cell with vacuum) on 4 vCPUs, summing to 2.2 min.", "r²SCAN relaxation in a fixed cell, 4 runs (cell with vacuum): from 48 s (48 atoms, 8 k-points, 7 steps) to 1.8 min (144 atoms, 4 k-points, 6 steps) on 16 vCPUs (Intel Xeon), summing to 5.7 min.", "r²SCAN single point, 4 runs (cell with vacuum): from 45 s (96 atoms, 4 k-points) to 66 s (144 atoms, 4 k-points) on 16 vCPUs (Intel Xeon), summing to 3.7 min.", "r²SCAN single point, 3 runs (cell with vacuum): from 26 s (32 atoms, 6 k-points) to 73 s (48 atoms, 10 k-points) on 4 vCPUs (Intel Xeon), summing to 2.6 min.", "r²SCAN single point with band energies, 3 runs (cell with vacuum): from 95 s (80 atoms, 8 k-points, bands at 18 k-points) to 4.5 min (144 atoms, 4 k-points, bands at 12 k-points) on 16 vCPUs (Intel Xeon), summing to 7.8 min.", "r²SCAN single point with band energies, 2 runs (16 atoms, bands at 1 k-point): 7 s (24 k-points) and 8 s (30 k-points) on 4 vCPUs (Intel Xeon).", "HSE06 single point with band energies (16 atoms, 24 k-points, bands at 3 k-points): 26 s on 16 vCPUs (AMD EPYC).", "HSE06 single point, 3 runs (cell with vacuum): from 63 s (32 atoms, 6 k-points) to 6.5 min (96 atoms, 4 k-points) on 16 vCPUs (Intel Xeon), summing to 9.6 min.", "Together these used 10 vCPU-hours.", "These runs were for 3 cuts of its faces together."]}}